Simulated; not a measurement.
{"series": "A free film of polar orthorhombic (Pca2₁) ZrO2 with (111) faces, 3 layers of cations thick, at its crystal's own lattice", "what_changes": "what cancels the polarisation's bound charge", "about": "These values are gathered from the members' own records, and the series may have further members that aren't given here. A pair of members is compared in the methods that have both. The methods disagree on it if two put it in opposite orders, each by more than any stated margin, and it's otherwise too close to tell if one is within that margin. Signs are counted likewise. A percentage is null where the mean size is within the margin. Agreement between methods doesn't show that they're right.", "quantities": [{"quantity": "the film's gap, in eV", "methods_and_checks": [{"for": ["nothing"], "about": "Single points, in VASP unless another code is named, on r²SCAN+rVV10 structures that the learned potential PET-MAD searched, at 0 K with static nuclei. One-shot HSE06 is HSE06's energy and levels on r²SCAN+rVV10's orbitals, without self-consistency. The crystals' ionisation energies in HSE06, one-shot or self-consistent, against 9 from photoemission on oxides and GaN: 7% off on average (our mark is 10%), and 3 are too large in size; the changes between them are 71% off (mark 50%), and 24 of 27 go the right way. This missed our marks. A search with twice the effort, from another seed, found a lower form, by over 0.02 J/m², in 0 of 40 bare films that keep their phase. The largest gain was 0.00 J/m², or 0% of their mean surface energy. The records give the forms so found, but a film with no such start may have missed as much. One-shot gaps are wider than self-consistent ones by 10% in TiO2, 32% in CeO2, and within 5% of them in our other compounds that had both."}, {"for": ["1 × (F⁻ added on the polarisation's positive face and O replaced by F on its negative one)"], "about": "Single points, in VASP unless another code is named, on r²SCAN+rVV10 structures that the learned potential PET-MAD searched, at 0 K with static nuclei. One-shot HSE06 is HSE06's energy and levels on r²SCAN+rVV10's orbitals, without self-consistency. The crystals' ionisation energies in HSE06, one-shot or self-consistent, against 9 from photoemission on oxides and GaN: 7% off on average (our mark is 10%), and 3 are too large in size; the changes between them are 71% off (mark 50%), and 24 of 27 go the right way. This missed our marks. A search with twice the effort, from another seed, found a lower form, by over 0.02 J/m², in 3 of 34 films with an ending or moved ions that keep their phase. The largest gain was 0.09 J/m², or 8% of their mean surface energy. The records give the forms so found, but a film with no such start may have missed as much. One-shot gaps are wider than self-consistent ones by 10% in TiO2, 32% in CeO2, and within 5% of them in our other compounds that had both."}, {"for": ["1 × (OH⁻ added on the polarisation's positive face and H⁺ added on its negative one)"], "about": "Single points, in VASP unless another code is named, on r²SCAN+rVV10 structures that the learned potential PET-MAD searched, at 0 K with static nuclei. One-shot HSE06 is HSE06's energy and levels on r²SCAN+rVV10's orbitals, without self-consistency. The crystals' ionisation energies in HSE06, one-shot or self-consistent, against 9 from photoemission on oxides and GaN: 7% off on average (our mark is 10%), and 3 are too large in size; the changes between them are 71% off (mark 50%), and 24 of 27 go the right way. This missed our marks. A search with twice the effort, from another seed, found a lower form, by over 0.02 J/m², in 3 of 34 films with an ending or moved ions that keep their phase. The largest gain was 0.09 J/m², or 8% of their mean surface energy. The records give the forms so found, but a film with no such start may have missed as much. With hydrogen on the faces, the levels depend on which of several nearly tied arrangements is lowest. In 33 of our first 94 watered films with several forms, those within 0.1 eV of each other differed by over 0.5 eV in the vacuum's step, and by up to 1.9 eV, or 30% of an ionisation energy. One-shot gaps are wider than self-consistent ones by 10% in TiO2, 32% in CeO2, and within 5% of them in our other compounds that had both."}], "members": [{"member": "nothing", "note": "Its faces have over 11 μC/cm² of uncancelled charge.", "r²SCAN+rVV10": 3.71, "one-shot HSE06": 4.9, "HSE06": 4.75}, {"member": "1 × (F⁻ added on the polarisation's positive face and O replaced by F on its negative one)", "r²SCAN+rVV10": 4.23, "one-shot HSE06": 5.44, "HSE06": 5.35}, {"member": "1 × (OH⁻ added on the polarisation's positive face and H⁺ added on its negative one)", "r²SCAN+rVV10": 4.1, "one-shot HSE06": 5.32, "HSE06": 5.2}], "agreement": {"margin": 0.05, "all methods": {"on_each_member's_sign": {"agree": 3, "disagree": 0}, "on_each_pair's_order": {"agree": 3, "disagree": 0}}, "one-shot HSE06 against r²SCAN+rVV10": {"on_each_member's_sign": {"agree": 3, "disagree": 0}, "on_each_pair's_order": {"agree": 3, "disagree": 0}, "mean_difference": 1.21, "mean_absolute_difference_as_percent_of_the_mean_size": 30.1, "mean_absolute_difference_in_changes_between_members_as_percent_of_their_mean_size": 5.8}, "HSE06 against r²SCAN+rVV10": {"on_each_member's_sign": {"agree": 3, "disagree": 0}, "on_each_pair's_order": {"agree": 3, "disagree": 0}, "mean_difference": 1.09, "mean_absolute_difference_as_percent_of_the_mean_size": 27.1, "mean_absolute_difference_in_changes_between_members_as_percent_of_their_mean_size": 15.4}}}, {"quantity": "the crystal's ionisation energy through the film's faces, as their mean, in eV", "methods_and_checks": [{"for": ["nothing"], "about": "Single points, in VASP unless another code is named, on r²SCAN+rVV10 structures that the learned potential PET-MAD searched, at 0 K with static nuclei. One-shot HSE06 is HSE06's energy and levels on r²SCAN+rVV10's orbitals, without self-consistency. The crystals' ionisation energies in HSE06, one-shot or self-consistent, against 9 from photoemission on oxides and GaN: 7% off on average (our mark is 10%), and 3 are too large in size; the changes between them are 71% off (mark 50%), and 24 of 27 go the right way. This missed our marks. A search with twice the effort, from another seed, found a lower form, by over 0.02 J/m², in 0 of 40 bare films that keep their phase. The largest gain was 0.00 J/m², or 0% of their mean surface energy. The records give the forms so found, but a film with no such start may have missed as much. One-shot gaps are wider than self-consistent ones by 10% in TiO2, 32% in CeO2, and within 5% of them in our other compounds that had both."}, {"for": ["1 × (F⁻ added on the polarisation's positive face and O replaced by F on its negative one)"], "about": "Single points, in VASP unless another code is named, on r²SCAN+rVV10 structures that the learned potential PET-MAD searched, at 0 K with static nuclei. One-shot HSE06 is HSE06's energy and levels on r²SCAN+rVV10's orbitals, without self-consistency. The crystals' ionisation energies in HSE06, one-shot or self-consistent, against 9 from photoemission on oxides and GaN: 7% off on average (our mark is 10%), and 3 are too large in size; the changes between them are 71% off (mark 50%), and 24 of 27 go the right way. This missed our marks. A search with twice the effort, from another seed, found a lower form, by over 0.02 J/m², in 3 of 34 films with an ending or moved ions that keep their phase. The largest gain was 0.09 J/m², or 8% of their mean surface energy. The records give the forms so found, but a film with no such start may have missed as much. One-shot gaps are wider than self-consistent ones by 10% in TiO2, 32% in CeO2, and within 5% of them in our other compounds that had both."}, {"for": ["1 × (OH⁻ added on the polarisation's positive face and H⁺ added on its negative one)"], "about": "Single points, in VASP unless another code is named, on r²SCAN+rVV10 structures that the learned potential PET-MAD searched, at 0 K with static nuclei. One-shot HSE06 is HSE06's energy and levels on r²SCAN+rVV10's orbitals, without self-consistency. The crystals' ionisation energies in HSE06, one-shot or self-consistent, against 9 from photoemission on oxides and GaN: 7% off on average (our mark is 10%), and 3 are too large in size; the changes between them are 71% off (mark 50%), and 24 of 27 go the right way. This missed our marks. A search with twice the effort, from another seed, found a lower form, by over 0.02 J/m², in 3 of 34 films with an ending or moved ions that keep their phase. The largest gain was 0.09 J/m², or 8% of their mean surface energy. The records give the forms so found, but a film with no such start may have missed as much. With hydrogen on the faces, the levels depend on which of several nearly tied arrangements is lowest. In 33 of our first 94 watered films with several forms, those within 0.1 eV of each other differed by over 0.5 eV in the vacuum's step, and by up to 1.9 eV, or 30% of an ionisation energy. One-shot gaps are wider than self-consistent ones by 10% in TiO2, 32% in CeO2, and within 5% of them in our other compounds that had both."}], "members": [{"member": "nothing", "note": "Its faces have over 11 μC/cm² of uncancelled charge."}, {"member": "1 × (F⁻ added on the polarisation's positive face and O replaced by F on its negative one)", "r²SCAN+rVV10": 7.43, "one-shot HSE06": 8.17, "HSE06": 8.15}, {"member": "1 × (OH⁻ added on the polarisation's positive face and H⁺ added on its negative one)", "r²SCAN+rVV10": 6.74, "one-shot HSE06": 7.49, "HSE06": 7.44}], "agreement": {"margin": 0.05, "all methods": {"on_each_member's_sign": {"agree": 2, "disagree": 0}, "on_each_pair's_order": {"agree": 1, "disagree": 0}}, "one-shot HSE06 against r²SCAN+rVV10": {"on_each_member's_sign": {"agree": 2, "disagree": 0}, "on_each_pair's_order": {"agree": 1, "disagree": 0}, "mean_difference": 0.745, "mean_absolute_difference_as_percent_of_the_mean_size": 10.5, "mean_absolute_difference_in_changes_between_members_as_percent_of_their_mean_size": 1.4}, "HSE06 against r²SCAN+rVV10": {"on_each_member's_sign": {"agree": 2, "disagree": 0}, "on_each_pair's_order": {"agree": 1, "disagree": 0}, "mean_difference": 0.71, "mean_absolute_difference_as_percent_of_the_mean_size": 10.0, "mean_absolute_difference_in_changes_between_members_as_percent_of_their_mean_size": 2.9}}}, {"quantity": "the mean surface stress, in N/m", "methods_and_checks": [{"for": ["nothing"], "about": "Single points, in VASP unless another code is named, on r²SCAN+rVV10 structures that the learned potential PET-MAD searched, at 0 K with static nuclei. One-shot HSE06 is HSE06's energy and levels on r²SCAN+rVV10's orbitals, without self-consistency. It hasn't been checked against measurements. A search with twice the effort, from another seed, found a lower form, by over 0.02 J/m², in 0 of 40 bare films that keep their phase. The largest gain was 0.00 J/m², or 0% of their mean surface energy. The records give the forms so found, but a film with no such start may have missed as much."}, {"for": ["1 × (F⁻ added on the polarisation's positive face and O replaced by F on its negative one)", "1 × (OH⁻ added on the polarisation's positive face and H⁺ added on its negative one)"], "about": "Single points, in VASP unless another code is named, on r²SCAN+rVV10 structures that the learned potential PET-MAD searched, at 0 K with static nuclei. One-shot HSE06 is HSE06's energy and levels on r²SCAN+rVV10's orbitals, without self-consistency. It hasn't been checked against measurements. A search with twice the effort, from another seed, found a lower form, by over 0.02 J/m², in 3 of 34 films with an ending or moved ions that keep their phase. The largest gain was 0.09 J/m², or 8% of their mean surface energy. The records give the forms so found, but a film with no such start may have missed as much."}], "members": [{"member": "nothing", "note": "Its faces have over 11 μC/cm² of uncancelled charge."}, {"member": "1 × (F⁻ added on the polarisation's positive face and O replaced by F on its negative one)", "r²SCAN+rVV10": 3.52}, {"member": "1 × (OH⁻ added on the polarisation's positive face and H⁺ added on its negative one)", "r²SCAN+rVV10": 3.87}]}, {"quantity": "the vacuum's level beside the polarisation's negative face, over that beside its positive one, in eV", "methods_and_checks": [{"for": ["nothing"], "about": "Single points, in VASP unless another code is named, on r²SCAN+rVV10 structures that the learned potential PET-MAD searched, at 0 K with static nuclei. One-shot HSE06 is HSE06's energy and levels on r²SCAN+rVV10's orbitals, without self-consistency. It hasn't been checked against measurements. A search with twice the effort, from another seed, found a lower form, by over 0.02 J/m², in 0 of 40 bare films that keep their phase. The largest gain was 0.00 J/m², or 0% of their mean surface energy. The records give the forms so found, but a film with no such start may have missed as much."}, {"for": ["1 × (F⁻ added on the polarisation's positive face and O replaced by F on its negative one)"], "about": "Single points, in VASP unless another code is named, on r²SCAN+rVV10 structures that the learned potential PET-MAD searched, at 0 K with static nuclei. One-shot HSE06 is HSE06's energy and levels on r²SCAN+rVV10's orbitals, without self-consistency. It hasn't been checked against measurements. A search with twice the effort, from another seed, found a lower form, by over 0.02 J/m², in 3 of 34 films with an ending or moved ions that keep their phase. The largest gain was 0.09 J/m², or 8% of their mean surface energy. The records give the forms so found, but a film with no such start may have missed as much."}, {"for": ["1 × (OH⁻ added on the polarisation's positive face and H⁺ added on its negative one)"], "about": "Single points, in VASP unless another code is named, on r²SCAN+rVV10 structures that the learned potential PET-MAD searched, at 0 K with static nuclei. One-shot HSE06 is HSE06's energy and levels on r²SCAN+rVV10's orbitals, without self-consistency. It hasn't been checked against measurements. A search with twice the effort, from another seed, found a lower form, by over 0.02 J/m², in 3 of 34 films with an ending or moved ions that keep their phase. The largest gain was 0.09 J/m², or 8% of their mean surface energy. The records give the forms so found, but a film with no such start may have missed as much. With hydrogen on the faces, the levels depend on which of several nearly tied arrangements is lowest. In 33 of our first 94 watered films with several forms, those within 0.1 eV of each other differed by over 0.5 eV in the vacuum's step, and by up to 1.9 eV, or 30% of an ionisation energy."}], "members": [{"member": "nothing", "note": "Its faces have over 11 μC/cm² of uncancelled charge.", "r²SCAN+rVV10": 0.77, "r²SCAN": 0.78, "PBEsol": 0.71, "LDA": 0.71}, {"member": "1 × (F⁻ added on the polarisation's positive face and O replaced by F on its negative one)", "r²SCAN+rVV10": -0.32, "r²SCAN": -0.32, "PBEsol": -0.29, "LDA": -0.29}, {"member": "1 × (OH⁻ added on the polarisation's positive face and H⁺ added on its negative one)", "r²SCAN+rVV10": -0.34, "r²SCAN": -0.34, "PBEsol": -0.33, "LDA": -0.33}], "agreement": {"margin": 0.05, "all methods": {"on_each_member's_sign": {"agree": 3, "disagree": 0}, "on_each_pair's_order": {"agree": 2, "disagree": 0, "too_close_to_tell": 1}}, "r²SCAN against r²SCAN+rVV10": {"on_each_member's_sign": {"agree": 3, "disagree": 0}, "on_each_pair's_order": {"agree": 2, "disagree": 0, "too_close_to_tell": 1}, "mean_difference": 0.00333, "mean_absolute_difference_as_percent_of_the_mean_size": 0.7, "mean_absolute_difference_in_changes_between_members_as_percent_of_their_mean_size": 0.9}, "PBEsol against r²SCAN+rVV10": {"on_each_member's_sign": {"agree": 3, "disagree": 0}, "on_each_pair's_order": {"agree": 2, "disagree": 0, "too_close_to_tell": 1}, "mean_difference": -0.00667, "mean_absolute_difference_as_percent_of_the_mean_size": 7.0, "mean_absolute_difference_in_changes_between_members_as_percent_of_their_mean_size": 8.1}, "LDA against r²SCAN+rVV10": {"on_each_member's_sign": {"agree": 3, "disagree": 0}, "on_each_pair's_order": {"agree": 2, "disagree": 0, "too_close_to_tell": 1}, "mean_difference": -0.00667, "mean_absolute_difference_as_percent_of_the_mean_size": 7.0, "mean_absolute_difference_in_changes_between_members_as_percent_of_their_mean_size": 8.1}}}, {"quantity": "the polar shift in the film's middle, as a percentage of the crystal's", "methods_and_checks": [{"for": ["nothing"], "about": "Single points, in VASP unless another code is named, on r²SCAN+rVV10 structures that the learned potential PET-MAD searched, at 0 K with static nuclei. One-shot HSE06 is HSE06's energy and levels on r²SCAN+rVV10's orbitals, without self-consistency. It hasn't been checked against measurements. A search with twice the effort, from another seed, found a lower form, by over 0.02 J/m², in 0 of 40 bare films that keep their phase. The largest gain was 0.00 J/m², or 0% of their mean surface energy. The records give the forms so found, but a film with no such start may have missed as much."}, {"for": ["1 × (F⁻ added on the polarisation's positive face and O replaced by F on its negative one)"], "about": "Single points, in VASP unless another code is named, on r²SCAN+rVV10 structures that the learned potential PET-MAD searched, at 0 K with static nuclei. One-shot HSE06 is HSE06's energy and levels on r²SCAN+rVV10's orbitals, without self-consistency. It hasn't been checked against measurements. A search with twice the effort, from another seed, found a lower form, by over 0.02 J/m², in 3 of 34 films with an ending or moved ions that keep their phase. The largest gain was 0.09 J/m², or 8% of their mean surface energy. The records give the forms so found, but a film with no such start may have missed as much."}, {"for": ["1 × (OH⁻ added on the polarisation's positive face and H⁺ added on its negative one)"], "about": "Single points, in VASP unless another code is named, on r²SCAN+rVV10 structures that the learned potential PET-MAD searched, at 0 K with static nuclei. One-shot HSE06 is HSE06's energy and levels on r²SCAN+rVV10's orbitals, without self-consistency. It hasn't been checked against measurements. A search with twice the effort, from another seed, found a lower form, by over 0.02 J/m², in 3 of 34 films with an ending or moved ions that keep their phase. The largest gain was 0.09 J/m², or 8% of their mean surface energy. The records give the forms so found, but a film with no such start may have missed as much. With hydrogen on the faces, the levels depend on which of several nearly tied arrangements is lowest. In 33 of our first 94 watered films with several forms, those within 0.1 eV of each other differed by over 0.5 eV in the vacuum's step, and by up to 1.9 eV, or 30% of an ionisation energy."}], "members": [{"member": "nothing", "note": "Its faces have over 11 μC/cm² of uncancelled charge.", "r²SCAN+rVV10": 74.0}, {"member": "1 × (F⁻ added on the polarisation's positive face and O replaced by F on its negative one)", "r²SCAN+rVV10": 100.0}, {"member": "1 × (OH⁻ added on the polarisation's positive face and H⁺ added on its negative one)", "r²SCAN+rVV10": 103.0}]}]}